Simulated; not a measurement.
{"formula": "CsCe2CuSeS3", "space_group": "Cmcm", "property": "magnetic ground state among collinear orders", "method": {"name": "r²SCAN+rVV10", "program": "dft", "known_error": "On compounds of Ce, Yb and the actinides in our tests, it told rightly whether a magnet has a net moment or is an antiferromagnet in 29 of 41, and gave moments to 30 of 43 that have no magnetic order. Its competing phases and elements may have used any of our builds. Put on one zero, their energies agreed within 0.13 meV per atom in nine of ten, but about one magnetic run in fifty ended in another state."}, "notes": ["The moments are spins alone, and a site's is that within a sphere whose radius is about 0.4 of its atom's shortest bond.", "r²SCAN leaves the 4f electron of trivalent Ce at the Fermi level, which can make an insulator a metal. A partly filled 4f shell has several states in r²SCAN, and a calculation can end in one that is up to 0.1 eV per atom above the lowest.", "Beside the open 4f shell of trivalent Ce, Eu or Yb, the gap in r²SCAN+rVV10 usually opens at the 4f levels, and was 4 to 8 times too narrow in our tests on five oxides.", "The moment on Ce is the spin alone, without the orbital moment, which opposes the spin and is usually larger."], "caution": "Some of these results are doubtful; see the notes after them.", "structure": {"cell": {"a": 4.181, "b": 14.632, "c": 14.129}, "sites": [["Cs", "4c", 0, 0.0999, 0.25], ["Ce", "8f", 0, 0.3609, 0.0611], ["Cu", "4c", 0, 0.8287, 0.25], ["Se", "4a", 0, 0, 0], ["S", "4c", 0, 0.4114, 0.25], ["S", "8f", 0, 0.2586, 0.6119]], "relaxed_in": "r²SCAN+rVV10", "starting_structure": "a calculated one from the Open Quantum Materials Database"}, "values": {"magnetic_order": "antiferromagnetic", "kind_of_order_is_decided_in_this_method": false, "net_moment_μB_per_formula_unit": 0.0, "site_moments_μB": {"Ce": [1.0, -1.0]}, "list_of_orders": [{"order": "spins opposed in none of the Ce–Ce pairs at 4.18 Å, none at 4.23 Å, all at 4.42 Å, all at 5.34 Å and all at 6.09 Å", "energy_meV_per_magnetic_atom": -0.9}, {"order": "the ground state's order (spins opposed in none of the Ce–Ce pairs at 4.18 Å, all at 4.23 Å, all at 4.42 Å, all at 5.34 Å and all at 6.09 Å)", "energy_meV_per_magnetic_atom": -0.9}, {"order": "spins opposed in all of the Ce–Ce pairs at 4.18 Å, half at 4.23 Å, none at 4.42 Å, all at 5.34 Å and all at 6.09 Å", "energy_meV_per_magnetic_atom": -0.8}, {"order": "spins opposed in all of the Ce–Ce pairs at 4.18 Å, half at 4.23 Å, all at 4.42 Å, all at 5.34 Å and none at 6.09 Å", "energy_meV_per_magnetic_atom": -0.5}, {"order": "parallel spins", "energy_meV_per_magnetic_atom": 0}]}, "ground_state": {"method": "r²SCAN+rVV10", "program": "dft", "energy_above_hull_meV_per_atom": 0}, "notes_on_the_results": {"notes": ["By their coarse meshes of k-points, the list's energies can be several meV off.", "The lowest orders that were compared lie within 1 meV per magnetic atom of each other, so in this method the crystal would order only below about 10 K, if at all, unless other pairs of spins couple more strongly.", "The magnetic order is undecided, since the lowest states are too close to rank with confidence. One of them has a net moment of 2.0 μB per formula unit, and the values are for another. Spins are parallel out to 4.18 Å, and opposed in all of the Ce–Ce pairs at 4.23 Å and in all at 4.42 Å. The spins form alternating (001) layers, 1.7 to 5.3 Å apart. The pairs that Se or S bridges at over 140° are Ce–S–Ce at 5.34 Å (149°), all opposed; and Ce–Se–Ce at 6.09 Å (180°), all opposed.", "This is the lowest state found from 15 collinear starts. The list's distances and energies, per Ce, are from rougher runs with fewer k-points, on the structure relaxed from parallel spins. With the full k-points, and relaxed only where that promised a gain, this state lies 0.9 meV per Ce below parallel spins. Relaxing this order promised next to no gain, so its structure is the one to which the parallel start relaxed. The gap depends on the order: in r²SCAN+rVV10 and on the same k-points, another state, with a net moment of 2.0 μB per formula unit, has a gap that is 0.13 eV narrower. The list leaves out further states, from −0.5 up."]}}